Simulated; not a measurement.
{"formula": "Ta5N6", "space_group": "P6_3/mcm", "property": "dilute substitutional solute", "of": {"solute": "O", "on_the_site_of": "N"}, "method": {"name": "r²SCAN supercell, relaxed in a fixed cell and corrected for its strain", "program": "dft", "known_error": "In pure non-magnetic metals, plain r²SCAN missed 22 measured heats of solution by 0.13 eV on average and up to 0.5, 32 changes of volume by 0.6 Å³ and up to 3.8, with transition metals' the worst, and 18 bindings with a vacancy by 0.07 eV and up to 0.2, and all three heats at saturation were 0.3 to 0.7 eV too high; no compound was checked."}, "notes": ["One atom of O took the place of one of N in a supercell of 88 atoms that repeats every 10.4 Å, and the atoms were relaxed in the fixed cell.", "The values leave out spin–orbit coupling."], "structure": {"cell": {"a": 5.185, "c": 10.421}, "sites": [["Ta", "4d", "1/3", "2/3", 0], ["Ta", "6g", 0.3241, 0, 0.25], ["N", "12k", 0.3414, 0, 0.6214]], "relaxed_in": "r²SCAN", "starting_structure": "a measured one from the Crystallography Open Database"}, "values": {"replaces": "N", "heat_of_solution_from_its_element_eV": -2.28, "chemical_potential_of_the_replaced_atom_for_that_heat_from_its_element_eV": -1.02, "heat_of_solution_at_saturation_eV": 1.54, "change_of_volume_Å3_per_solute_atom": 1.5}, "ground_state": {"method": "r²SCAN", "program": "dft", "energy_above_hull_meV_per_atom": 18, "magnetic_order": "none"}, "notes_on_the_results": {"notes": ["Its heat of solution on N is −2.28 eV, counted from O₂ molecules, so dissolving it gives off heat. By these energies the host can't form from its gas at 1000 K and 1 bar, so that is in the growth that needs the least of it, with a chemical potential, counted from the element at 0 K, of −1.02 eV for N, in equilibrium with solid TaN from the Materials Project and solid Ta₃N₅ from the Materials Project. At saturation the heat on N is 1.54 eV, with chemical potentials, counted from the elements at 0 K, of −3.82 eV for O and −1.02 eV for N, in equilibrium with solid TaN from the Materials Project, solid Ta₃N₅ from the Materials Project and solid TaON from the Materials Project. The higher the heat at saturation, the less dissolves there. The other elements' sites weren't calculated, and may be cheaper.", "Relaxing moves the nearest atoms: 5 Ta by 0.03 to 0.15 Å outwards. The O ends 0.03 Å off the site, and as nearest neighbours has 5 Ta at 2.21 to 2.26 Å and 1 N at 2.65 Å. By the cell's stress and the host's bulk modulus, each atom of O would swell the crystal by 1.5 Å³, or 13% of a mean atom's volume. This state has no moments, and no run started with one on the solute.", "No site between the atoms was calculated. The cell was relaxed again after the O had been pushed 0.3 Å off its place, so that no symmetry could hold it. That gained no more than 0.02 eV. A lower form may still have been missed. Zero-point motion and the entropy of vibrations are left out."]}, "run_times": {"this_property": ["Choice of a supercell: 2 s on 16 vCPUs (Intel Xeon).", "r²SCAN single point (22 atoms, 864 k-points): 8 s on 16 vCPUs (AMD EPYC 9R45).", "r²SCAN single point, 2 runs (22 atoms, 864 k-points): 18 to 36 s each on 4 vCPUs.", "r²SCAN relaxation in a fixed cell, 3 runs (88 atoms, 3×3×3 k-mesh): from 96 s (6 steps) to 2.7 min (7 steps) on 16 vCPUs (AMD EPYC), summing to 6.4 min.", "r²SCAN single point, 2 runs (88 atoms): 1.9 min (3×3×3 k-mesh, spin-polarised) and 5.2 min (6×6×6 k-mesh) on 16 vCPUs (AMD EPYC).", "Together these used 3.7 vCPU-hours.", "Its runs, timed or not, include those on the perfect crystal, but not any shared ones behind its elements' energies and its competing phases."]}}